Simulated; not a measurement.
{"formula": "Ca3Cu6As5", "space_group": "Pmmn", "property": "orbital make-up of the electronic states", "method": {"name": "r²SCAN, with Löwdin's projections of the states", "program": "our DFT code", "known_error": "In our tests on 61 crystals, our DFT code and VASP agreed within 0.05 eV on a centre and 1 point on a share nine times in ten, but another choice of orbitals often changes a share by 10 to 60% of itself, and typically moves a centre by 0.1 eV, or by 0.3 for an early metal's d and 0.7 for a metal's p."}, "notes": ["Our DFT code projects the states on free atoms' orbitals, made orthogonal by Löwdin's method, and our own script averages over energy, so counts and shares are approximate.", "A shell's centre is the mean energy of the middle 80% of its filled states, over all its element's atoms, and its marks are the means around their 10% and 90% points. Its count includes its share of the bonds, so a formally empty shell has one too.", "Energies are from the Fermi level, and states are counted down to −12 eV, or −17 for As 4s and As 4p. A shell may have gaps between its marks, so its centre is a mean and needn't be a level. Weight in a distant band can pull a mark far out, and the centre too.", "Densities of states are of both spins, and are converged to about 5%, except beside narrow peaks and in dips. Those at the Fermi level are averaged over about 0.1 eV, so beside a steep edge they take in its tail.", "The rest of the states lies in shells that aren't named, such as most elements' outer s, or in no orbital, as between the atoms. Most metals' empty p shells aren't projected on, so their neighbours' counts and shares take in part of that weight.", "The empty d shell of Ca is projected on for the shares, and not for the counts.", "The d shell of Ca is wide enough to take in part of the neighbours' states, so its weight at the Fermi level can be too high."], "structure": {"origin_choice": 2, "cell": {"a": 3.97, "b": 12.086, "c": 10.2}, "sites": [["Ca", "2a", 0.25, 0.25, 0.2453], ["Ca", "4e", 0.25, 0.5882, 0.25], ["Cu", "2b", 0.25, 0.75, 0.499], ["Cu", "2b", 0.25, 0.75, 0.9929], ["Cu", "4e", 0.25, 0.0831, 0.0027], ["Cu", "4e", 0.25, 0.5699, 0.6175], ["As", "2a", 0.25, 0.25, 0.8657], ["As", "4e", 0.25, 0.1188, 0.5135], ["As", "4e", 0.25, 0.5806, 0.8537]], "relaxed_in": "r²SCAN", "starting_structure": "a calculated one from the Alexandria database"}, "values": {"filled_shells": {"Cu 3d": {"electrons_per_atom": 9.8, "centre_eV": -3.2, "lower_mark_eV": -4.4, "upper_mark_eV": -1.9}, "As 4s": {"electrons_per_atom": 1.7, "centre_eV": -11.31, "lower_mark_eV": -12.3, "upper_mark_eV": -6.1}, "As 4p": {"electrons_per_atom": 4.4, "centre_eV": -3.35, "lower_mark_eV": -5.7, "upper_mark_eV": -0.7}}, "states_at_the_fermi_level_per_eV_per_atom": 0.28, "mean_states_per_eV_per_atom_in_ranges_from_the_fermi_level": {"−1.5 to 0 eV": 0.47, "−0.3 to 0 eV": 0.31, "0 to 0.3 eV": 0.25, "0 to 1.5 eV": 0.2}, "shares_at_the_fermi_level_percent": {"As 4p": 55, "Cu 3d": 23, "Ca 3d": 11, "As 4s": 3, "the rest": 8}, "states_at_the_fermi_level_per_eV_per_atom_of_its_element": {"Ca 3d": 0.14, "Cu 3d": 0.15, "As 4s": 0.02, "As 4p": 0.44}}, "ground_state": {"method": "r²SCAN", "program": "our DFT code", "energy_above_hull_meV_per_atom": 8, "magnetic_order": "none"}, "notes_on_the_results": {"notes": ["Within 1.5 eV of the Fermi level the density of states, per eV and atom and averaged over about 0.1 eV, is highest (0.60) at the lower end of that range. Within 1.5 eV of the Fermi level it is lowest (0.15) at +0.60 eV."]}, "run_times": {"this_property": ["Our DFT code, r²SCAN single point with density of states, 2 runs (28 atoms, 108 k-points, 714-point k-mesh for the density of states): 3.1 to 8.5 min each on 16 vCPUs (Intel Xeon).", "Of these, the runs added for the analysis of the shells (methods run: r²SCAN) used 50 vCPU-minutes.", "Of these, the runs added for the analysis of the Fermi level (methods run: r²SCAN) used 2.3 vCPU-hours.", "A calculation may also rest on runs that weren't added for it."]}}